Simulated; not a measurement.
{"series": "Core levels after adsorption of the dimethylaminosilanes on bare monoclinic ZrO₂(-111)", "what_changes": "the number of amino groups", "about": "These values are gathered from the members' own records, and the series may have further members that aren't given here. A pair of members is compared in the methods that have both. The methods disagree on it if two put it in opposite orders, each by more than any stated margin, and it's otherwise too close to tell if one is within that margin. Signs are counted likewise. A percentage is null where the mean size is within the margin. Agreement between methods doesn't show that they're right.", "quantities": [{"quantity": "Si 2p3/2 binding energy from the clean face's vacuum level, in eV", "methods_and_checks": ["Plane-wave PAW DFT in VASP 6.6.1, as the difference of total energies with and without a core hole, corrected on a surface for the hole's periodic images. Each functional takes the same structure, which r²SCAN+rVV10 in our DFT code relaxed, mostly from a learned potential's proposal. Each element's binding energies are tied to one measured line, so the functionals' agreement on their size shows little, and it's their changes between members that test them. The runs have a frozen core, and on our test molecules r²SCAN's 2p shifts of Al, Si, P and S were on average 6 to 7% larger than all-electron PySCF's, by up to 0.6 eV, and some metals' were off by as large a share or more. A small shift whose initial- and final-state parts nearly cancel can be off by a larger one. A member with unlike atoms of an element gives the sort that its note names. Unless the quantity names an element, that atom can be of another element from one member to the next, as the one that binds comes first. Outside metals each face has its own zero, its vacuum level, so a change of binding energy between faces includes that of their potentials, and spectra wouldn't show it as it stands. Members can differ in their site and coverage, and their own records have the known errors."], "members": [{"member": "SiH4", "note": "2p3/2 of Si in SiH4, bonded to 4 H, and to O of the surface; its sort is unchecked against measurements", "r²SCAN": 105.56, "HSE06": 105.64, "PBEsol": 105.49}, {"member": "SiH(NMe2)3", "note": "2p3/2 of Si in SiH(NMe2)3, bonded to H and 3 N, and to O of the surface; its sort is unchecked against measurements", "r²SCAN": 105.94, "HSE06": 106.02, "PBEsol": 105.84}], "agreement": {"margin": 0.1, "all methods": {"on_each_member's_sign": {"agree": 2, "disagree": 0}, "on_each_pair's_order": {"agree": 1, "disagree": 0}}, "HSE06 against r²SCAN": {"on_each_member's_sign": {"agree": 2, "disagree": 0}, "on_each_pair's_order": {"agree": 1, "disagree": 0}, "mean_difference": 0.08, "mean_absolute_difference_as_percent_of_the_mean_size": 0.1, "mean_absolute_difference_in_changes_between_members_as_percent_of_their_mean_size": 0.0}, "PBEsol against r²SCAN": {"on_each_member's_sign": {"agree": 2, "disagree": 0}, "on_each_pair's_order": {"agree": 1, "disagree": 0}, "mean_difference": -0.085, "mean_absolute_difference_as_percent_of_the_mean_size": 0.1, "mean_absolute_difference_in_changes_between_members_as_percent_of_their_mean_size": 7.9}}}, {"quantity": "shift of the named atom's line from the free molecule's, in eV", "methods_and_checks": ["Plane-wave PAW DFT in VASP 6.6.1, as the difference of total energies with and without a core hole, corrected on a surface for the hole's periodic images. Each functional takes the same structure, which r²SCAN+rVV10 in our DFT code relaxed, mostly from a learned potential's proposal. Each element's binding energies are tied to one measured line, so the functionals' agreement on their size shows little, and it's their changes between members that test them. The runs have a frozen core, and on our test molecules r²SCAN's 2p shifts of Al, Si, P and S were on average 6 to 7% larger than all-electron PySCF's, by up to 0.6 eV, and some metals' were off by as large a share or more. A small shift whose initial- and final-state parts nearly cancel can be off by a larger one. A member with unlike atoms of an element gives the sort that its note names. Unless the quantity names an element, that atom can be of another element from one member to the next, as the one that binds comes first. Outside metals each face has its own zero, its vacuum level, so a change of binding energy between faces includes that of their potentials, and spectra wouldn't show it as it stands. Members can differ in their site and coverage, and their own records have the known errors."], "members": [{"member": "SiH4", "note": "2p3/2 of Si in SiH4, bonded to 4 H, and to O of the surface; counted from free SiH4's Si bonded to 4 H; its sort is unchecked against measurements", "r²SCAN": -1.54, "HSE06": -1.46, "PBEsol": -1.61}, {"member": "SiH(NMe2)3", "note": "2p3/2 of Si in SiH(NMe2)3, bonded to H and 3 N, and to O of the surface; counted from free SiH(NMe2)3's Si bonded to H and 3 N; its sort is unchecked against measurements", "r²SCAN": -0.22, "HSE06": -0.19, "PBEsol": -0.25}], "agreement": {"margin": 0.1, "all methods": {"on_each_member's_sign": {"agree": 2, "disagree": 0}, "on_each_pair's_order": {"agree": 1, "disagree": 0}}, "HSE06 against r²SCAN": {"on_each_member's_sign": {"agree": 2, "disagree": 0}, "on_each_pair's_order": {"agree": 1, "disagree": 0}, "mean_difference": 0.055, "mean_absolute_difference_as_percent_of_the_mean_size": 6.3, "mean_absolute_difference_in_changes_between_members_as_percent_of_their_mean_size": 3.8}, "PBEsol against r²SCAN": {"on_each_member's_sign": {"agree": 2, "disagree": 0}, "on_each_pair's_order": {"agree": 1, "disagree": 0}, "mean_difference": -0.05, "mean_absolute_difference_as_percent_of_the_mean_size": 5.7, "mean_absolute_difference_in_changes_between_members_as_percent_of_their_mean_size": 3.0}}}, {"quantity": "shift from the substrate's own line, of a surface atom that the species has changed, in eV", "methods_and_checks": ["Plane-wave PAW DFT in VASP 6.6.1, as the difference of total energies with and without a core hole, corrected on a surface for the hole's periodic images. Each functional takes the same structure, which r²SCAN+rVV10 in our DFT code relaxed, mostly from a learned potential's proposal. Each element's binding energies are tied to one measured line, so the functionals' agreement on their size shows little, and it's their changes between members that test them. The runs have a frozen core, and on our test molecules r²SCAN's 2p shifts of Al, Si, P and S were on average 6 to 7% larger than all-electron PySCF's, by up to 0.6 eV, and some metals' were off by as large a share or more. A small shift whose initial- and final-state parts nearly cancel can be off by a larger one. A member with unlike atoms of an element gives the sort that its note names. Unless the quantity names an element, that atom can be of another element from one member to the next, as the one that binds comes first. Outside metals each face has its own zero, its vacuum level, so a change of binding energy between faces includes that of their potentials, and spectra wouldn't show it as it stands. Members can differ in their site and coverage, and their own records have the known errors."], "members": [{"member": "SiH4", "note": "1s of surface O bonded to 2 Zr, and to Si of the species; its sort is unchecked against measurements", "r²SCAN": -0.05, "HSE06": -0.09, "PBEsol": -0.07}, {"member": "SiH(NMe2)3", "note": "3d5/2 of surface Zr bonded to 6 O, and to N of the species; its own record has a doubt; its sort is unchecked against measurements. Its energy was slow to settle, probably as electrons drifted into a level that the hole pulls down, so every functional's value may include some or all of that transfer.", "HSE06": -0.23, "PBEsol": -0.27}]}]}